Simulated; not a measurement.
{"formula": "NaCrZr2F11", "space_group": "C2/m", "property": "band gap", "method": {"name": "HSE06, without phonons or spin–orbit coupling", "program": "dft", "known_error": "In our tests on 44 magnetic insulators of 3d metals, HSE06 missed the measured gap, mostly an edge of absorption, by 0.7 eV on average, and was usually too wide."}, "notes": ["Whether the gap is direct is judged in the zone of the magnetic cell, which is twice as large as the crystal's primitive cell and folds its bands.", "Excitations within a partly filled d shell can absorb light far below this gap.", "The remaining notes are on the crystal's structure and ground state.", "r²SCAN+U can choose the wrong magnetic order, or give one to a crystal that really has none."], "caution": "The crystal's structure or ground state is in some doubt; see the notes after the results.", "structure": {"cell": {"a": 9.12, "b": 6.821, "c": 7.86, "beta": 116.66}, "sites": [["Na", "2a", 0, 0, 0], ["Cr", "2c", 0, 0, 0.5], ["Zr", "4i", 0.4929, 0, 0.7653], ["F", "2d", 0, 0.5, 0.5], ["F", "4g", 0, 0.3307, 0], ["F", "4i", 0.2413, 0, 0.6529], ["F", "4i", 0.2679, 0, 0.1078], ["F", "8j", 0.0245, 0.2113, 0.3096]], "relaxed_in": "r²SCAN+U (U = 1 eV on Cr)", "starting_structure": "a calculated one from the Open Quantum Materials Database"}, "values": {"band_gap_eV": 3.36, "gap_type": "direct", "least_direct_gap_eV": 3.36, "sizes_of_the_largest_moments_within_atomic_spheres_μB": {"Cr": 3.16}}, "ground_state": {"method": "r²SCAN+U", "program": "dft", "energy_above_hull_meV_per_atom": 14, "band_gap_eV": 1.81, "magnetic_order": "antiferromagnetic"}, "notes_on_the_results": {"notes": ["The remaining notes are on the crystal's structure and ground state.", "The lowest calculated mixture of competing phases rests on the fitted energy of Cr, with which that metal's compounds are usually off by 0.1 eV for each of its atoms, and seldom by over 0.3. Alloys and other metal-rich compounds of Cr are left out in r²SCAN+U, and one of them might lower the mixture."]}, "run_times": {"this_property": ["HSE06 single point with band energies (30 atoms, 20 k-points, bands at 8 k-points, spin-polarised): 92 s on 16 vCPUs (Intel Xeon)."]}}